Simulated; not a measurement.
{"material": "amorphous Hf₉₀Al₁₀ oxynitride with 14% N", "nominal_atomic_percent": {"Al": 3.54, "Hf": 31.89, "N": 9.04, "O": 55.53}, "how_its_cells_were_made": "The learned potential PET-MAD-S 1.6 cooled 6 melts of about 99 atoms (starting temperature 4400 to 4500 K) at 97 to 99 K/ps, with its pressure corrected to DFT's, to 45% of their starting temperature, and then to 300 K in a few ps. VASP, in r²SCAN+rVV10 without spin, then relaxed each glass's atoms and volume at 0 K. Springs kept the hot anions from pairing. So fast a quench leaves more disorder than a real glass has, and the composition may really crystallise or unmix.", "cells": 6, "density": {"method": "The volume that VASP's r²SCAN+rVV10 gave after the learned potential's quench.", "known_error": "It was 4% from the measured density (root mean square) in 45 oxide glasses and dense films.", "g_per_cm3": 9.14}, "thermal_conductivity": {"method": "Calculated by the harmonic theory of Allen and Feldman, in r²SCAN+rVV10 without spin, by our plane-wave PAW DFT code. That relaxed each cell's atoms again at its volume, to 0.003 eV/Å, and found its force constants by perturbation theory, at 500 eV and Γ. They were interpolated to 4×4×4 wavevectors, with the long-ranged forces of the Born charges. A mode's diffusivity sums its couplings to the others by the heat flux, and we gave that sum's delta function a Gaussian's standard deviation of 1.1 to 1.2 meV, which is four spacings of the lower half of the modes. The modes have Bose–Einstein statistics, and the structure is frozen at every temperature. Anharmonicity, the long free paths of sound waves, any electrons' heat and a film's interfaces are left out.", "known_error": "It usually reads low, and it failed its check on films. For about 55 bulk oxide glasses at room temperature, it gave a median 0.8 of the measured value, and 0.65 to 1.1 for eight in ten. About a quarter of those were measured as diffusivities, which we multiplied by our own heat capacities. For 19 oxide and nitride films the median was 0.8 too, but that range was 0.5 to 1.6, and it predicted the changes between one laboratory's films no better than assuming none. In–Zn and In–Ga–Zn oxides read 0.45 to 0.75, and no oxide of Hf or Zr could be checked. Other temperatures are nearly unchecked, and the cold values can be much lower still, as Si₃N₄'s was at 100 K.", "numerical_tests": "In tests on three to fourteen oxide cells each, other k-points, a higher cutoff or HSE06 moved the value at 300 K by under 2%. Twice the atoms moved Al₂O₃'s by 2%, and SiO₂'s by −1 ± 8%. VASP's force constants, with our own sum, agreed within 3% in two cells.", "cautions": ["Some of these results are doubtful; see the notes after them."], "at_300_k_w_per_m_k": 0.804, "its_standard_error_over_the_cells": 0.02, "by_cell_at_300_k_w_per_m_k": {"1": 0.823, "2": 0.808, "3": 0.863, "4": 0.776, "5": 0.749, "6": 0.804}, "thermal_diffusivity_at_300_k_mm2_per_s": 0.321, "by_temperature_w_per_m_k": {"100 K": 0.39, "150 K": 0.537, "200 K": 0.653, "250 K": 0.74, "300 K": 0.804, "400 K": 0.885, "500 K": 0.931, "600 K": 0.959}, "notes_on_the_results": {"cautions": ["In cell 6, some interpolated modes away from Γ are imaginary, and are left out."]}}, "minimum_thermal_conductivity": {"method": "Cahill and Pohl's formula, for comparison, with the speeds of sound from Voigt's averages of VASP's r²SCAN+rVV10 elastic constants. For those a learned potential proposed how the ions follow a strain.", "known_error": "For about 75 oxides and nitrides, the value at 300 K was a median 1.0 times the measured one, and 0.7 to 1.6 for eight in ten. Such cells' Young's moduli average about a fifth under the measured ones, so the speeds are probably a tenth low.", "longitudinal_and_transverse_speeds_km_per_s": [4.64, 2.47], "at_300_k_w_per_m_k": 0.9, "at_high_temperature_w_per_m_k": 1.0}, "thermodynamics": {"method": "Our harmonic sums over the same r²SCAN+rVV10 modes of our DFT code, at constant volume.", "known_error": "They weren't checked against measurements. They leave out anharmonicity, expansion, the glass transition and the configurational entropy.", "heat_capacity_j_per_g_k": {"100 K": 0.116, "150 K": 0.171, "200 K": 0.215, "250 K": 0.249, "300 K": 0.274, "400 K": 0.307, "500 K": 0.325, "600 K": 0.337}, "vibrational_entropy_at_300_k_j_per_k_and_mole_of_atoms": 20.0, "zero_point_energy_mev_per_atom": 69.5}, "vibrations": {"method": "Our sums over the same harmonic r²SCAN+rVV10 modes and Allen–Feldman diffusivities of our DFT code, with the cells pooled. A participation ratio is 1 where all atoms share a mode's energy equally.", "known_error": "They weren't checked against measurements. In four cells of various glasses, VASP's wavenumbers agreed within about 5 cm⁻¹ (root mean square). So small a cell describes the lowest band poorly, and overstates a localised mode's participation ratio.", "columns": ["per cent of the modes", "their mean diffusivity in mm²/s", "per cent of the conductivity at 300 K", "their mean participation ratio at Γ", "per cent of the infrared intensity at Γ, by the Born charges of every cell"], "by_wavenumber_per_cm": {"0 to 50": [1.9, 0.757, 6.0, 0.17, 0.1], "50 to 100": [8.2, 0.44, 14.9, 0.24, 0.7], "100 to 150": [10.5, 0.369, 15.7, 0.25, 1.5], "150 to 200": [9.0, 0.322, 11.4, 0.31, 2.9], "200 to 250": [7.4, 0.227, 6.4, 0.33, 5.3], "250 to 300": [6.2, 0.237, 5.3, 0.32, 10.2], "300 to 350": [6.3, 0.272, 5.8, 0.31, 12.6], "350 to 400": [6.6, 0.298, 6.3, 0.32, 12.8], "400 to 450": [6.5, 0.313, 6.0, 0.32, 13.5], "450 to 500": [6.9, 0.303, 5.7, 0.32, 10.8], "500 to 550": [6.6, 0.286, 4.7, 0.3, 8.1], "550 to 600": [5.8, 0.283, 3.8, 0.29, 7.1], "600 to 650": [4.3, 0.298, 2.7, 0.26, 3.6], "650 to 700": [3.6, 0.315, 2.1, 0.26, 2.7], "700 to 750": [3.8, 0.267, 1.7, 0.24, 3.0], "750 to 800": [3.2, 0.208, 1.0, 0.17, 2.4], "800 to 850": [2.1, 0.124, 0.3, 0.09, 1.5], "850 to 900": [1.0, 0.097, 0.1, 0.06, 1.2], "900 to 950": [0.1, 0.014, 0.0, 0.02, 0.1]}}, "dielectric_response": {"method": "Perturbation theory in r²SCAN+rVV10 by our DFT code, on a shifted 2×2×2 mesh, with the ions' part from the harmonic modes at Γ. One soft mode can dominate that part in a cell, so these are medians over every cell.", "known_error": "These weren't themselves checked against measurements. In 356 oxide cells both constants were a median 2% above those of a method in VASP, whose static constant erred by about 25% against measured oxides. That one was 1.6 to 1.8 times too high for five of nine films with much La or Zr, and only 0.4 to 0.6 of the four highest measured constants, those of Nb₂O₅, SrTa₂O₆, LaLuO₃ and a bismuth borate.", "electronic_dielectric_constant": 4.65, "static_dielectric_constant": 20.1, "mean_born_charges_e": {"Al": 2.93, "Hf": 4.9, "N": -3.04, "O": -2.5}}, "run_times": ["r²SCAN+rVV10 relaxation, perturbation theory with a field and Allen–Feldman sums in our DFT code, 6 runs (96 to 101 atoms): 786 to 922 s each on 16 vCPUs (AMD EPYC)."]}